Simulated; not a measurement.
{"formula": "Ba9Ge4O", "space_group": "I4/m", "property": "Bader charges", "method": {"name": "r²SCAN, with Bader's analysis of the density", "program": "our DFT code", "known_error": "In our tests on over 100 crystals, our DFT code's and VASP's mean charges of an element differed by 0.01 e in the median, and by about 0.3 e at most, in perchlorates, where our DFT code's match a calculation with all the electrons."}, "notes": ["Sites are numbered by element in the order of the structure's list, and are given only where an element's atoms differ by 0.05 e or more.", "A Bader charge is not an oxidation state: in a salt it's usually smaller, and in an alloy it also counts how the atoms share the space.", "Our own script averages the atoms' charges, and gives any maximum of the density on a bond between two like atoms of a non-metal or metalloid to those atoms."], "caution": "The crystal's structure or ground state is in some doubt; see the notes after the results.", "values": {"mean_charges_e": {"Ba": 1.12, "Ge": -2.15, "O": -1.48}, "charges_of_unlike_sites_e": {"Ba1": 1.25, "Ba2": 1.06, "Ba3": 1.15}, "mean_basin_volumes_Å3": {"Ba": 32.0, "Ge": 51.0, "O": 16.6}}, "structure": {"cell": {"a": 13.49, "c": 5.592}, "sites": [["Ba", "2a", 0, 0, 0], ["Ba", "8h", 0.1203, 0.3544, 0], ["Ba", "8h", 0.329, 0.6071, 0], ["Ge", "8h", 0.0993, 0.7558, 0], ["O", "2b", 0, 0, 0.5]], "relaxed_in": "r²SCAN", "starting_structure": "a calculated one, made by putting other elements into a structure from the Materials Project or the Crystallography Open Database and relaxing it with the learned potential PET-OMat"}, "ground_state": {"method": "r²SCAN", "program": "our DFT code", "energy_above_hull_meV_per_atom": 31, "magnetic_order": "none"}, "notes_on_the_results": {"notes": ["The remaining notes are on the crystal's structure and ground state.", "In r²SCAN, a gap as narrow as this crystal's is often half the real one, or less."]}, "run_times": {"this_property": ["Our DFT code, r²SCAN single point with Bader charges (14 atoms, 81 k-points): 38 s on 4 vCPUs (AMD EPYC)."]}}